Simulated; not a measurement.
{"formula": "Y4C5", "space_group": "Pbam", "property": "dilute substitutional solute", "of": {"solute": "Al"}, "method": {"name": "r²SCAN supercell, relaxed in a fixed cell and corrected for its strain", "program": "dft", "known_error": "In pure non-magnetic metals, plain r²SCAN missed 22 measured heats of solution by 0.13 eV on average and up to 0.5, 32 changes of volume by 0.6 Å³ and up to 3.8, with transition metals' the worst, and 18 bindings with a vacancy by 0.07 eV and up to 0.2, and all three heats at saturation were 0.3 to 0.7 eV too high; no compound was checked."}, "notes": ["One atom of Al took the place of one of C or Y in a supercell of 72 atoms that repeats every 9.9 Å, and the atoms were relaxed in the fixed cell. Each of five unlike sites was calculated.", "An element's sites are numbered in the order in which the structure lists them."], "caution": "Some of these results are doubtful; see the notes after them.", "values": {"replaces": "C", "site": ["C", "4h", 0.0992, 0.656, 0.5], "heat_of_solution_from_its_element_eV": 1.53, "chemical_potential_of_the_replaced_atom_for_that_heat_from_its_element_eV": -0.58, "heat_of_solution_at_saturation_eV": 2.61, "change_of_volume_Å3_per_solute_atom": 13.9}, "structure": {"cell": {"a": 6.592, "b": 11.963, "c": 3.673}, "sites": [["Y", "4g", 0.1067, 0.1957, 0], ["Y", "4h", 0.2434, 0.9574, 0.5], ["C", "2a", 0, 0, 0], ["C", "4h", 0.0992, 0.656, 0.5], ["C", "4h", 0.1387, 0.7645, 0.5]], "relaxed_in": "r²SCAN", "starting_structure": "a calculated one from the Materials Project"}, "ground_state": {"method": "r²SCAN", "program": "dft", "energy_above_hull_meV_per_atom": 0, "magnetic_order": "none"}, "notes_on_the_results": {"notes": ["Its heat of solution on C2 is 1.53 eV, counted from fcc Al (space group Fm-3m). That is for the growth of the host that favours the solute most, with a chemical potential, counted from the element at 0 K, of −0.58 eV for C, in equilibrium with solid Y₃C₄ from the Materials Project and solid Y₂C from the Materials Project. The heat would be 1.72 eV on Y2, 2.18 eV on C1, 2.20 eV on C3 and 2.40 eV on Y1, in the growth that favours each. At saturation the heat on C2 is 2.61 eV, with chemical potentials, counted from the elements at 0 K, of −1.08 eV for Al and −0.58 eV for C, in equilibrium with solid Y₃C₄ from the Materials Project, solid Y₂C from the Materials Project and solid Y₃AlC from the Materials Project. The higher the heat at saturation, the less dissolves.", "With the Al on C2, relaxing moves the nearest atom, C, by 0.18 Å outwards. The Al ends 0.48 Å off the site, and as nearest neighbours has 1 C at 1.85 Å. By the cell's stress and the host's bulk modulus, each atom of Al would swell the crystal by 13.9 Å³, or 86% of a mean atom's volume. For the fixed cell's strain, 0.05 eV has been taken off its energy there. For a large misfit, larger cells changed the heats by up to 0.2 eV in our three tests, and may change them by more. The solute is set against the supercell relaxed without it, which lies 0.15 eV under the undistorted crystal. This state has no moments, and no run started with one on the solute.", "On Y2 the Al would change the volume by −3.5 Å³, ends 0.65 Å off the site, and has 3 C at 1.98 to 2.06 Å. On C1 it would change the volume by +12.5 Å³, and has 6 Y at 2.75 to 2.80 Å. On C3 it would change the volume by +9.8 Å³, ends 1.03 Å off the site, and has 1 C at 1.93 Å. On Y1 it would change the volume by −5.4 Å³, ends 0.54 Å off the site, and has 3 C at 1.96 to 2.08 Å.", "No site between the atoms was calculated. Each cell was relaxed again after the Al had been pushed 0.3 Å off its place, so that no symmetry could hold it. That lowered the cell's energy by 1.50 eV for the lone Al on C3, and the results above are for that form. A lower form may still have been missed. Zero-point motion and the entropy of vibrations are left out."]}, "run_times": {"this_property": ["Choice of a supercell: 2 s on 16 vCPUs (AMD EPYC).", "r²SCAN single point, 15 runs: from 12 s (18 atoms, 512 k-points) to 5.6 min (72 atoms, 128 k-points) on 16 vCPUs (AMD EPYC), summing to 38 min.", "r²SCAN relaxation in a fixed cell, 16 runs (72 atoms, 16 k-points): from 34 s (6 steps) to 2.9 min (18 steps) on 16 vCPUs (AMD EPYC), summing to 20 min.", "Together these used 15 vCPU-hours.", "Its runs, timed or not, include those on the perfect crystal, but not any shared ones behind its elements' energies and its competing phases."]}}